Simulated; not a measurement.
{"formula": "TaV2", "space_group": "Fd-3m", "property": "plasma frequency and Fermi velocity", "method": {"name": "r²SCAN", "program": "The DFT code and BoltzTraP2 26.3.1", "known_error": "In our tests on 28 metals, its plasma frequencies missed the measured ones by 13% in the median and were mostly too high, most of all in the magnets Fe and FeSn, at 1.7 and 2.6 times the measured."}, "notes": ["BoltzTraP2 interpolated the bands from 511 irreducible k-points. The sums over the Fermi surface are at 300 K, without spin–orbit coupling. The plasma frequency is Drude's, unscreened. All electrons are taken to have one mean free path λ, which isn't calculated. Correlations that make electrons heavier are left out.", "The remaining notes are on the crystal's structure and ground state.", "A real form can lie above another if it is made at high pressure or temperature. DFT can also misrank two forms, as r²SCAN puts rutile above anatase, and hcp Co above bcc."], "structure": {"origin_choice": 2, "cell": {"a": 7.099}, "sites": [["Ta", "8a", 0.125, 0.125, 0.125], ["V", "16d", 0.5, 0.5, 0.5]], "relaxed_in": "r²SCAN", "starting_structure": "a measured one from the Crystallography Open Database"}, "values": {"plasma_frequency_eV": 3.25, "rms_fermi_velocity_1e5_m_per_s": 1.75, "resistivity_times_mean_free_path_1e-16_ohm_m2": 9.58}, "ground_state": {"method": "r²SCAN", "program": "dft", "energy_above_hull_meV_per_atom": 15, "magnetic_order": "none"}, "notes_on_the_results": {"notes": ["The remaining notes are on the crystal's structure and ground state.", "The crystal lies 15 meV per atom above another structure of this formula, one built by analogy in space group P6_3/mmc."]}, "run_times": {"this_property": ["r²SCAN single point with band energies, 6 runs (6 atoms, 8×8×8 k-mesh): from 3 s (bands at 35 k-points) to 10 s (bands at 320 k-points) on 4 vCPUs (AMD EPYC), summing to 43 s.", "r²SCAN single point with band energies (6 atoms, 8×8×8 k-mesh, bands at 511 k-points): 10 s on 16 vCPUs (AMD EPYC).", "BoltzTraP2, band interpolation and Boltzmann transport, 4 runs (6 atoms, 7 bands): from 7 s (35 irreducible k-points) to 10 s (511 irreducible k-points) on 4 vCPUs (AMD EPYC), summing to 31 s.", "Together these used 7.6 vCPU-minutes."]}}